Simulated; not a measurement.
{"formula": "Cs2RbInO3", "space_group": "C2/m", "property": "electric field gradients and quadrupole couplings", "method": {"name": "r²SCAN+rVV10", "program": "dft", "known_error": "In our tests on 74 crystals, 83 quadrupole couplings of various elements lay typically 10% from the measured ones, and within 25% four times in five, though small ones can be far off."}, "notes": ["The gradients are for atoms at rest. Vzz is the tensor's principal value of largest size. A coupling is the size of eQVzz/h, for the isotope's tabulated quadrupole moment Q (Stone, IAEA, INDC(NDS)-0833, 2021). A site's number counts its element's sites in the structure's order.", "Spin–orbit coupling is left out, which can move the gradients at and beside In. In our tests it moved some heavy elements' by next to nothing, and Bi's in Bi₂Se₃ by over half.", "The remaining notes are on the crystal's structure and ground state.", "The gap in r²SCAN+rVV10 is typically 20 to 30% too narrow, by our tests."], "caution": "Some of these results are doubtful; see the notes after them.", "values": {"sites": {"Cs1": {"Vzz_1e21_V_per_m2": -2.74, "asymmetry": 0.96, "isotope": "133Cs", "quadrupole_coupling_size_MHz": 0.228, "highest_NQR_line_MHz": 0.044}, "Cs2": {"Vzz_1e21_V_per_m2": -9.03, "asymmetry": 0.31, "isotope": "133Cs", "quadrupole_coupling_size_MHz": 0.749, "highest_NQR_line_MHz": 0.159}, "Rb": {"Vzz_1e21_V_per_m2": -6.83, "asymmetry": 0.32, "isotope": "87Rb", "quadrupole_coupling_size_MHz": 22.1, "highest_NQR_line_MHz": 11.2}, "In": {"Vzz_1e21_V_per_m2": 15.0, "asymmetry": 0.07, "Vzz_axis": "at 90° to its shortest bond (to O)", "isotope": "115In", "quadrupole_coupling_size_MHz": 279, "highest_NQR_line_MHz": 46.5}, "O1": {"Vzz_1e21_V_per_m2": 5.1, "asymmetry": 0.85, "isotope": "17O", "quadrupole_coupling_size_MHz": 3.16, "highest_NQR_line_MHz": 0.855}, "O2": {"Vzz_1e21_V_per_m2": 7.23, "asymmetry": 0.07, "isotope": "17O", "quadrupole_coupling_size_MHz": 4.47, "highest_NQR_line_MHz": 1.34}}}, "structure": {"cell": {"a": 7.573, "b": 12.217, "c": 7.274, "beta": 101.8}, "sites": [["Cs", "4g", 0, 0.195, 0], ["Cs", "4h", 0, 0.268, 0.5], ["Rb", "4i", 0.3687, 0, 0.1444], ["In", "4i", 0.1718, 0, 0.6534], ["O", "4i", 0.1111, 0, 0.3549], ["O", "8j", 0.1992, 0.3646, 0.2219]], "relaxed_in": "r²SCAN+rVV10", "starting_structure": "a calculated one, made by putting other elements into a structure from the Materials Project or the Crystallography Open Database and relaxing it with the learned potential PET-OMat"}, "ground_state": {"method": "r²SCAN+rVV10", "program": "dft", "energy_above_hull_meV_per_atom": 2, "magnetic_order": "none"}, "notes_on_the_results": {"notes": ["By Löwdin's projections, In's p orbital along the axis of Vzz holds 0.42 electrons, and the two across it 0.45 each on average. These counts move charge from anions to cations, so they compare only between sites with like neighbours, and to about 0.03 electron. In our tests an imbalance of under 0.2 electron followed the gradient poorly.", "Where the asymmetry is near 1, Vzz's sign and axis say little."]}, "run_times": {"this_property": ["r²SCAN+rVV10 single point with electric field gradients (14 atoms, 120 k-points): 20 s on 16 vCPUs (Intel Xeon).", "r²SCAN+rVV10 single point (14 atoms, 120 k-points): 14 s on 16 vCPUs (Intel Xeon).", "Together these used 9.1 vCPU-minutes."]}}